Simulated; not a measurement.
{"formula": "InSe", "space_group": "R3m", "property": "a dopant's or impurity's charge states, levels and formation energy", "of": {"defect": "Cl on Se's site", "site": ["Se", "3a", 0, 0, 0.2832]}, "series": ["Guests on Se's site in InSe (R3m)", "Cl on Se's site in different crystals"], "results": {"r²SCAN+rVV10": {"method": {"name": "r²SCAN+rVV10 supercell at one k-point, searched from several starting structures in PBEsol, corrected for its size, and set against HSE06's band edges, with the energies of the states that are stable or nearly so from a larger supercell of 128 atoms at four k-points", "program": "VASP 6.6.1 for the supercells and the alignment of the band edges, and our DFT code for the host's permittivities, gap in HSE06 and competing phases, with our own scripts for the search, the relaxations and the size correction", "known_error": "As it's run here, 16 levels of single donors were 0.12 eV from measured ones on average, or 39% of their mean depth. It gave no value for 4 more, which may be the harder ones. The tests of the method as it's run here weren't blind: the calculation, and our rules for which values count, were refined after results on those cases had been seen, though nothing was fitted to them. With earlier builds and no larger supercell, a blind test missed our pass mark on 20 donors, whose depths were 0.15 eV from measured ones on average (75% of the mean depth). Formation energies were checked only for 8 interstitial 3d metals in Si, and were 0.43 eV (16%) from measured ones on average, and mostly too low.", "formation_energies": "They are VASP's, all lowered by 0.04 eV, which is our DFT code's difference from it on single points at a charge of +1, each with its own elements. That is because VASP's PAW files here are lighter."}, "values": {"host_band_gap_in_HSE06_eV": 1.16, "stable_charges": [1, 0], "transition_levels": [{"charges": "+1/0", "rests_on": "a hydrogen-like model with r²SCAN's band mass", "above_valence_band_eV": 1.14, "below_conduction_band_eV": 0.02, "kind": "shallow donor"}], "formation_energy_with_fermi_level_at_valence_band_top_eV": {"+1": 0.0, "0": 1.14, "-1": 2.3}, "formation_energy_with_fermi_level_in_mid_gap_eV": 0.58, "growth_for_these_energies": {"favours_the_defect": "most", "chemical_potentials_from_elements_at_0_K_eV": {"Cl": -2.02, "Se": -1.31}, "in_equilibrium_with": ["elemental In", "solid In₇Cl₉ from the Materials Project"]}}, "bader_charges": {"method": "Bader's partition of r²SCAN+rVV10's density in our DFT code, on VASP's structures and spins, in units of e. They are usually much smaller than formal charges.", "by_the_cell's_charge": {"+1": {"guest": -0.65, "atom_that_it_replaces": -0.77, "nearest_neighbours": [{"element": "In", "count": 3, "mean_charge": 0.8, "in_the_perfect_crystal": 0.77}]}}}, "second_code": {"method": "Our DFT code repeated the stable states in r²SCAN+rVV10 as single points on VASP's structures and spins, with its own PAW files and its own energies of the elements. It then searched each for a lower electronic state, with the spin free and the atoms held. The structures, the band edges, any change in a larger supercell and any hydrogen-like estimate are taken from the first calculation, so those aren't checked.", "formation_energy_from_the_elements_in_mid_gap": {"VASP_eV": -0.09, "dft_eV": -0.13}, "search_by_charge": {"+1": "It found no state more than 0.05 eV lower."}}}, "HSE06": {"method": {"name": "HSE06 supercell at one k-point, with the atoms relaxed from where r²SCAN+rVV10 left them after a search in PBEsol, and corrected for its size, with r²SCAN+rVV10's changes of energy in a larger supercell of 128 atoms at four k-points", "program": "Our DFT code, after the semilocal runs in VASP 6.6.1, with our own scripts for the search, the relaxations and the size correction", "known_error": "As it's run here, 19 levels of single donors were 0.10 eV from measured ones on average, or 32% of their mean depth. It gave no value for 1 more, which may be the harder ones. The tests of the method as it's run here weren't blind: the calculation, and our rules for which values count, were refined after results on those cases had been seen, though nothing was fitted to them. With an earlier build of VASP, no larger supercell and the atoms held, a blind test missed our pass mark on 20 donors, whose depths were 0.13 eV from measured ones on average (59% of the mean depth)."}, "values": {"host_band_gap_eV": 1.15, "stable_charges": [1, 0], "transition_levels": [{"charges": "+1/0", "rests_on": "a hydrogen-like model with r²SCAN's band mass", "above_valence_band_eV": 1.13, "below_conduction_band_eV": 0.02, "kind": "shallow donor"}]}}, "DD-RSH-CAM": {"method": {"name": "DD-RSH-CAM supercell at one k-point, with the atoms relaxed from where r²SCAN+rVV10 left them after a search in PBEsol, and corrected for its size, with r²SCAN+rVV10's changes of energy in a larger supercell of 128 atoms at four k-points", "program": "Our DFT code, after the semilocal runs in VASP 6.6.1, with our own scripts for the search, the relaxations and the size correction", "known_error": "As it's run here, 20 levels of single donors were 0.15 eV from measured ones on average, or 50% of their mean depth, and mostly too deep. The tests of the method as it's run here weren't blind: the calculation, and our rules for which values count, were refined after results on those cases had been seen, though nothing was fitted to them. With an earlier build of VASP, no larger supercell and the atoms held, a blind test missed our pass mark on 17 donors, whose depths were 0.19 eV from measured ones on average (79% of the mean depth)."}, "values": {"host_band_gap_eV": 1.45, "stable_charges": [1, -1], "further_charges_may_be_stable": true, "transition_levels": [{"charges": "+1/-1", "above_valence_band_eV": 1.35, "below_conduction_band_eV": 0.09}]}}}, "agreement": "The functionals r²SCAN+rVV10, HSE06 and DD-RSH-CAM agree that this defect can turn positive (a donor level), but not on whether it can also turn negative (an acceptor level): in r²SCAN+rVV10 and HSE06 it is stable at a charge of +1 and 0; in DD-RSH-CAM at +1 and −1. A level counts here however deep it is, and needn't dope the crystal. Further charges may be stable in DD-RSH-CAM. The one level that can be compared is (+1/0): r²SCAN+rVV10 and HSE06 make it shallow by the same hydrogen-like model, and differ by under 1% of the gap. These results aren't independent: the hybrids start from r²SCAN+rVV10's structures and spins, or from each other's, and try no other charge, and r²SCAN+rVV10 takes HSE06's band edges.", "formation_energy_from_the_elements_in_mid_gap": {"about": "The guest comes from its element at 0 K, and any atom that it replaces returns to its own, so no compound limits their chemical potentials. The Fermi level is in the middle of HSE06's gap, and each method has its own lowest charge there. The elements have r²SCAN's structures and magnetic orders in each method, but for weak moments and moves worth under 0.05 eV, and any change that r²SCAN found in a larger supercell is added in each. Unless it's noted otherwise, the r²SCAN and rev-vdW-DF2 values are VASP's, shifted by our DFT code's difference from it on single points in r²SCAN. The HSE06 value comes from the same code and supercells as its levels, with no dispersion forces. The rev-vdW-DF2 value comes from single points in VASP on r²SCAN's structures and spins, at each charge within 0.5 eV of the lowest in r²SCAN. HSE06's and rev-vdW-DF2's formation energies haven't been checked against measurements.", "r²SCAN+rVV10": {"program": "VASP, shifted towards our DFT code", "charge": 1, "energy_eV": -0.13}, "HSE06": {"program": "our DFT code", "charge": 1, "energy_eV": 0.08, "by_charge_with_fermi_level_at_valence_band_top_eV": {"+1": -0.49}}, "rev-vdW-DF2": {"program": "VASP, shifted towards our DFT code", "charge": 1, "energy_eV": -0.21}, "agreement": {"on_the_sign": "too near zero to tell", "spread_eV": 0.29, "spread_as_percent_of_the_mean_size": 207}}, "explaining_quantities": {"about": "These are for the first supercell, and the charges that came out stable, except those whose energy is only an estimate. Each functional relaxes from the last one's structure, and stops once it's predicted to gain under 8 meV more (16 in r²SCAN, after its first step), so distances may be a few hundredths of an Å off its own minimum, or still the last one's. One k-point can split bonds that should be equal, by as much as 6% for a soft centre in a narrow gap, and so a splitting of that size doesn't show a real distortion. A guest's move off its site may be false too. Orbitals are Kohn–Sham ones at the supercell's one k-point, which misses the band edges, and count from that functional's own valence-band top with no correction for the cell's charge, so they aren't transition levels. The nearest atoms needn't all be bonded.", "host_band_edges_on_r²SCAN+rVV10's_structure_with_the_mean_potentials_aligned": {"r²SCAN+rVV10": {"valence_band_top_eV": 0.0, "conduction_band_bottom_eV": 0.79}, "HSE06": {"valence_band_top_eV": -0.2, "conduction_band_bottom_eV": 0.96}}, "host_static_permittivity_in_r²SCAN_principal_values": [7.6, 10.7, 10.7], "r²SCAN+rVV10": {"moments_and_shares": "within VASP's atomic spheres", "nearest_atoms_of_the_replaced_atom_Å": {"In": [2.65, 2.65, 2.65]}, "by_charge": {"+1": {"no_atom_moved_in_this_functional": true, "nearest_atoms_Å": {"In": [2.7, 2.71, 2.72]}, "guest_off_its_site_Å": 0.41, "largest_move_of_a_host_atom_Å": 0.24, "the_cell's_moment_μB": 0, "highest_filled_orbital": {"eV": -0.22, "percent_on_the_guest": 1}, "lowest_empty_orbital": {"eV": 1.48, "percent_on_the_guest": 4}}}}, "HSE06": {"moments_and_shares": "Hirshfeld's and Voronoi's, in our DFT code", "nearest_atoms_of_the_replaced_atom_Å": {"In": [2.64, 2.64, 2.64]}, "by_charge": {"+1": {"no_atom_moved_in_this_functional": true, "nearest_atoms_Å": {"In": [2.69, 2.7, 2.71]}, "guest_off_its_site_Å": 0.41, "largest_move_of_a_host_atom_Å": 0.24, "the_cell's_moment_μB": 0, "highest_filled_orbital": {"eV": -0.24, "percent_on_the_guest": 1}, "lowest_empty_orbital": {"eV": 1.89, "percent_on_the_guest": 6}}}}, "DD-RSH-CAM": {"moments_and_shares": "Hirshfeld's and Voronoi's, in our DFT code", "nearest_atoms_of_the_replaced_atom_Å": {"In": [2.64, 2.64, 2.64]}, "by_charge": {"+1": {"no_atom_moved_in_this_functional": true, "nearest_atoms_Å": {"In": [2.69, 2.7, 2.71]}, "guest_off_its_site_Å": 0.41, "largest_move_of_a_host_atom_Å": 0.24, "the_cell's_moment_μB": 0, "highest_filled_orbital": {"eV": -0.26, "percent_on_the_guest": 1}, "lowest_empty_orbital": {"eV": 2.16, "percent_on_the_guest": 7}}, "-1": {"nearest_atoms_Å": {"In": [2.47, 3.02, 3.07]}, "guest_off_its_site_Å": 0.86, "largest_move_of_a_host_atom_Å": 0.54, "the_cell's_moment_μB": 0, "highest_filled_orbital": {"eV": 0.36, "percent_on_the_guest": 7}, "lowest_empty_orbital": {"eV": 2.19, "percent_on_the_guest": 3}}}}}, "structure": {"host": {"relaxed_in": "r²SCAN+rVV10", "relaxed_by": "our DFT code", "cell": {"a": 4.019, "c": 25.252}, "sites": [["In", "3a", 0, 0, 0], ["In", "3a", 0, 0, 0.1103], ["Se", "3a", 0, 0, 0.2832], ["Se", "3a", 0, 0, 0.4938]], "starting_structure": "a calculated one from the Materials Project"}, "defect_in_r²SCAN+rVV10": {"supercell_vectors_Å": [[-8.038, 2.32, -8.417], [-2.01, -8.122, -8.417], [-10.048, 1.16, 8.417]], "the_16_nearest_atoms_from_the_guest_by_charge_Å": {"+1": [["In", -2.19, 1.25, 0.97], ["In", 2.19, 1.26, 0.98], ["In", -0.01, -2.53, 0.98], ["Se", 2.0, 3.46, -0.42], ["Se", -2.0, 3.46, -0.43], ["Se", 4.0, -0.01, -0.42], ["Se", -4.0, -0.03, -0.44], ["Se", 2.0, -3.47, -0.42], ["Se", -2.0, -3.48, -0.42], ["Se", 0.01, 2.3, -3.49], ["Se", -1.99, -1.17, -3.49], ["Se", 2.01, -1.16, -3.5], ["In", -2.03, 1.16, 3.75], ["In", 2.03, 1.16, 3.76], ["In", 0.0, -2.35, 3.76], ["In", 0.0, 4.64, 0.87]]}}}, "notes": {"on all the methods": ["Charges from +1 to −1 were calculated, in a supercell of 48 atoms whose images lie 11.9 Å apart. There, at one mean-value k-point, away from Γ, VASP relaxed 46 defect structures with PBEsol, and then, with r²SCAN+rVV10, the best at each charge that the defect held. A relaxation stops, often at its first step in the second functional, once it is predicted to gain under 4 meV more in the first or 8 meV in the second (16 after its first step), and that gain is counted. One that runs out of steps may have up to 50 meV left. The size correction (after Kumagai and Oba) uses a static permittivity of 7.6 to 10.7 by axis. Of the structures in PBEsol, 20 began from random distortions on the reported site, at charges of +1, 0 and −1. Where PBEsol left other forms near the best there, the lowest few were relaxed in r²SCAN+rVV10 too. Last, six in PBEsol began from the best structure of a nearby charge. That stage found no clearly lower state that is counted. Each of two sites of Se had its own search through the charges. The numbers here are for the site Se1, on which the defect costs least in r²SCAN+rVV10, to within 0.05 eV, at a charge of +1.", "The levels on the other site are only for information, and are from r²SCAN+rVV10's energies in the first supercell, counted from HSE06's valence-band top. On Se2 it costs as much in mid-gap, and has (+1/0) shallow, about 0.019 eV from the conduction-band bottom by a hydrogen-like model.", "Only the nearest neighbours are listed, so longer bonds may be left out.", "An element's sites are numbered in the order in which the structure lists them.", "Every value leaves out spin–orbit coupling, which in r²SCAN+rVV10 narrows the host's gap by 0.02 eV (3%).", "The host was relaxed with its symmetry kept. On a coarser k-mesh that both codes took, VASP's gap with the supercell's PAW files differs from our DFT code's in HSE06 by −0.017 eV (−1.5%), and in DD-RSH-CAM by −0.008 eV (−0.5%).", "DD-RSH-CAM's share of exact exchange comes from the electronic permittivity in r²SCAN, and wasn't made self-consistent. Fitted to the screening in the random-phase approximation on r²SCAN's bands, its inverse range is 1.18 Å⁻¹.", "The search can still miss a lower structure. In 91 settled defects of a random sample, twelve further random starting structures at each charge that they held lowered the least energy at some Fermi level by over 0.1 eV in 11, in r²SCAN's first supercell. The median of those falls was 0.4 eV (17% of the gap), and the largest 1.9 eV. Counting unstable charges too, 27 of 424 states fell by over 0.1 eV. This record's values include no such further random structures.", "To scale any error here, 0.1 eV is 8.7% of this crystal's gap in HSE06. The tests and other runs of ours that the methods' notes cite mostly used earlier builds of the programs."], "on r²SCAN+rVV10": ["Aligned by the mean electrostatic potential, HSE06's valence-band top lies 0.20 eV below r²SCAN+rVV10's, and its conduction-band bottom 0.17 eV above r²SCAN+rVV10's, whose gap is 0.79 eV with the supercell's settings. Unless it is said below, a deep level stays put while those edges move, so its depth changes by that edge's shift.", "With r²SCAN+rVV10, VASP also relaxed the states that are stable or nearly so in a larger supercell, of 128 atoms whose images lie 16.1 Å apart, and corrected them likewise. That changed their energies by +0.06 eV at +1, +0.03 eV at 0 and +0.05 eV at −1. In that cell they and the perfect crystal were last relaxed with four k-points in place of one, which by itself changed their energies by up to 0.01 eV. The results include those changes, while the structures are the first cell's. Any other charge takes the change of the nearest one that was repeated. Counting from the valence-band top, the first cell alone gave (+1/0) shallow, about 0.019 eV from the conduction-band bottom by a hydrogen-like model.", "The level (+1/0) is shallow: no deeper state of its electron was found by a search that began in PBEsol, and a hydrogen-like model with a calculated band mass of 0.13 free-electron masses binds it by roughly 0.019 eV. No negative state was found to be stable in the gap (though −1 misses by under 0.01 eV).", "At a charge of +1, it has 3 In at 2.71 Å, where Se had 3 In at 2.64 Å, and lies 0.4 Å off the site.", "At a charge of −1 it or the atoms near it can rearrange, but the best such structure that was found misses being stable by 0.00 eV where it comes nearest: it has 2 In at 2.49 to 3.00 Å, where Se had 3 In at 2.64 Å (of which 1 In is now 3.07 Å away), and lies 0.8 Å off the site.", "Cl₂ is taken as no richer than at 1000 K and 1 bar, and all else is at 0 K.", "The chemical potentials rest on energies at 0 K in r²SCAN+rVV10, by our DFT code, of the elements, the host and any competing phases, each relaxed within its symmetry and searched for lower magnetic states in small cells. Those phases were picked from lists of known and predicted crystals by earlier calculations and learned potentials' estimates, so one may have been missed. Unmeasured cells that seem to be only the host with a little of the guest weren't counted."], "on HSE06": ["Our DFT code then relaxed the perfect cell and four of the defect's structures in HSE06, on the same lattice but without dispersion forces. The perfect cell's atoms moved by up to 0.02 Å, which gained 0.04 eV, and the defect's structures were given the same moves beforehand. The valence-band top and the gap of 1.15 eV are HSE06's by our DFT code for the crystal's own cell, whose atoms were relaxed likewise, but on a k-mesh and with its symmetry kept. That narrowed the gap by 0.01 eV.", "At each structure's end our DFT code searched for a lower electronic state, with the net spin free. The atoms were held in that search, so it can miss a state that is lower only once they have moved. For the states that count it found none more than 0.03 eV lower.", "With r²SCAN+rVV10, VASP also relaxed the states that are stable or nearly so in a larger supercell, of 128 atoms whose images lie 16.1 Å apart, and corrected them likewise. That changed their energies by +0.06 eV at +1, +0.03 eV at 0 and +0.05 eV at −1. In that cell they and the perfect crystal were last relaxed with four k-points in place of one, which by itself changed their energies by up to 0.01 eV. HSE06 wasn't run in that cell, and its energies at those charges are given the same changes. Any other charge takes the change of the nearest one that was repeated.", "As the Fermi level rises through the gap, the defect's charge goes from +1 to 0. (+1/0) is shallow: no deeper state of its electron was found, and a hydrogen-like model with a calculated band mass of 0.13 free-electron masses binds it by roughly 0.019 eV. No negative state was found to be stable in the gap (though the crossing (+1/−1) lies only 0.08 eV inside the conduction band).", "Counting from the valence-band top, the study from r²SCAN+rVV10's energies, in HSE06's gap of 1.16 eV on r²SCAN's structure, has (+1/0) shallow, about 0.019 eV from the conduction-band bottom by a hydrogen-like model.", "At a charge of +1, it has 3 In at 2.70 Å, where Se had 3 In at 2.63 Å, and lies 0.4 Å off the site.", "At a charge of −1 it can rearrange, but the best such structure that was found misses being stable by 0.18 eV where it comes nearest: it has 1 In at 2.47 Å, where Se had 3 In at 2.63 Å (of which 2 In are now 3.03 to 3.08 Å away), and lies 0.9 Å off the site.", "The defect's own relaxation in HSE06 gained 0.00 eV at +1, 0.12 eV at 0 and 0.01 eV at −1.", "A shallow level's depth isn't the hybrid's own, since the model takes the mass and permittivity that the study in r²SCAN used."], "on DD-RSH-CAM": ["Our DFT code then relaxed the perfect cell and four of the defect's structures in DD-RSH-CAM, on the same lattice but without dispersion forces. The perfect cell's atoms moved by up to 0.01 Å, which gained 0.04 eV, and the defect's structures were given the same moves beforehand. The valence-band top and the gap of 1.45 eV are DD-RSH-CAM's by our DFT code for the crystal's own cell, whose atoms were relaxed likewise, but on a k-mesh and with its symmetry kept. That narrowed the gap by 0.03 eV. DD-RSH-CAM's share of exact exchange falls from 100% at short range to 14% at long range, which is the inverse of the crystal's electronic permittivity, and is half way between at 0.4 Å.", "At each structure's end our DFT code searched for a lower electronic state, with the net spin free. The atoms were held in that search, so it can miss a state that is lower only once they have moved. For the states that count it found none more than 0.03 eV lower.", "With r²SCAN+rVV10, VASP also relaxed the states that are stable or nearly so in a larger supercell, of 128 atoms whose images lie 16.1 Å apart, and corrected them likewise. That changed their energies by +0.06 eV at +1, +0.03 eV at 0 and +0.05 eV at −1. In that cell they and the perfect crystal were last relaxed with four k-points in place of one, which by itself changed their energies by up to 0.01 eV. DD-RSH-CAM wasn't run in that cell, and its energies at those charges are given the same changes. Any other charge takes the change of the nearest one that was repeated.", "As the Fermi level rises through the gap, the defect's charge goes from +1 to −1. (+1/−1) lies 1.35 eV above the valence-band top and 0.09 eV below the conduction-band bottom. It takes more than one electron at once, but there the charge 0 lies 0.07 eV higher by a hydrogen-like estimate, so near that a negative U isn't shown.", "Counting from the valence-band top, the study from r²SCAN+rVV10's energies, in HSE06's gap of 1.2 eV, has (+1/0) shallow, about 0.019 eV from the conduction-band bottom by a hydrogen-like model.", "At a charge of +1, it has 3 In at 2.70 Å, where Se had 3 In at 2.63 Å, and lies 0.4 Å off the site. At a charge of −1, it has 1 In at 2.47 Å, where Se had 3 In at 2.63 Å (of which 2 In are now 3.02 to 3.07 Å away), and lies 0.9 Å off the site.", "The defect's own relaxation in DD-RSH-CAM gained 0.00 eV at +1, 0.12 eV at 0 and 0.01 eV at −1.", "A charge of 0 came out stable in r²SCAN, and here its energy is only an estimate, so the level that skips it may be false.", "The level (+1/−1) lies so near the conduction-band bottom that the charge −1 may not be stable."]}, "run_times": ["HSE06 single point, with a search for lower states, in our DFT code (48 atoms): 372 s on 8 vCPUs (AMD EPYC).", "HSE06 relaxation, with a search for lower states, in our DFT code, 5 runs (48 atoms): 412 to 1,932 s each on 8 vCPUs (AMD EPYC, Intel Xeon).", "HSE06 band edges of the host in our DFT code, 2 runs (4 atoms): 15 to 27 s each on 16 vCPUs (AMD EPYC, Intel Xeon).", "HSE06 relaxation of the host's own cell in our DFT code (4 atoms): 19 s on 8 vCPUs (Intel Xeon).", "DD-RSH-CAM single point, with a search for lower states, in our DFT code (48 atoms): 388 s on 8 vCPUs (AMD EPYC).", "DD-RSH-CAM relaxation, with a search for lower states, in our DFT code, 5 runs (48 atoms): 622 to 4,499 s each on 8 vCPUs (Intel Xeon).", "DD-RSH-CAM band edges of the host in our DFT code, 2 runs (4 atoms): 19 to 27 s each on 16 vCPUs (AMD EPYC).", "DD-RSH-CAM relaxation of the host's own cell in our DFT code (4 atoms): 23 s on 8 vCPUs (Intel Xeon).", "HSE06 single point of a reference in our DFT code, 2 runs (2 to 3 atoms): 5 to 19 s each on 8 vCPUs (AMD EPYC).", "r²SCAN+rVV10 single point, with a search for lower states, in our DFT code, 2 runs (48 atoms): 50 to 53 s each on 8 vCPUs (AMD EPYC).", "r²SCAN+rVV10 single point of a reference in our DFT code, 2 runs (2 to 3 atoms): 3 to 4 s each on 8 vCPUs (AMD EPYC)."]}